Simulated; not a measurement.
{"property": "migration barrier of a dopant or an impurity", "host": "Ge", "host_structure": "diamond-cubic", "guest": "W", "defect": "interstitial W", "charge": 1, "unpaired_electrons": 1, "choice_of_charge": "A rough first look in r²SCAN tried the charges +2, +1 and 0. This one was taken as the lowest of those over part of the gap. It needn't be the stable one at a given Fermi level.", "definition": "The highest point of the lowest path that was found on which the guest can travel without end in at least one direction, counted from the defect's lowest form (a form is a relaxed local minimum), at a fixed charge and spin. As for diffusion in equilibrium, the path needn't pass through that form, though a guest that starts there has to get out of it first. The guest may take a host atom's site while that atom stays beside it (within 3.3 Å for the lowest form, unless the path has a lower one, and about 4.7 Å on the way, or 0.3 Å more in the larger cell). It leaves out the energy to form the defect, and any trapping at others.", "method": "Plane-wave PAW DFT in our DFT code, on the host's r²SCAN lattice, with the supercell fixed and all atoms free. Forms were relaxed from many starts and joined by climbing-image elastic bands, in r²SCAN at 420 eV, in 64 sites with 2×2×2 k-points. The search then went on from its low forms and hops in 216 sites with one mean-value k-point. In all it took 132 relaxations and 71 bands in r²SCAN. r²SCAN's barrier is from single points on the deciding structures, at 520 eV with 2×2×2 k-points. HSE06's adds to each of those the change from r²SCAN to HSE06 in the 64-site cell, where both relaxed the forms and the bands. HSE06 had no search of its own. The number of unpaired electrons was held, and a path on which it changes could be lower. A charged cell has a uniform background, and no correction, which would nearly cancel in a barrier. There is no zero-point, thermal, spin–orbit or added dispersion term.", "known_errors": "Against measured barriers of interstitials, r²SCAN missed 13 in covalent semiconductors, mostly silicon, by 0.11 eV on average (at worst 0.75 too low); 5 of H, Li and He in TiO₂, SnO₂ and In₂O₃ by 0.42 eV on average (at worst 1.15 too low); and 10 loosely measured ones, most in nitrides, by 0.43 eV on average (at worst 1.15 too low). HSE06 did about as well. None was of a halogen or in HfO₂, ZrO₂ or Al₂O₃, and a measured barrier can include trapping or be along a harder direction. The search can miss a lower form or path. A second one, with other random starts and twice the effort, moved 3 of 97 barriers by over 0.1 eV. VASP, on the same structures, came within 0.02 eV of 18 r²SCAN barriers of closed-shell defects in hosts with a gap, on average, and 0.11 at worst.", "doubts": ["Some of these results are doubtful; see the notes after them."], "migration_barrier_eV": {"r2SCAN": 1.04, "HSE06": null}, "r2SCAN_barrier_is_for_travel": "in all three dimensions", "why_null": {"HSE06": "Its elastic band in the smaller cell didn't converge to a saddle."}, "directions": {"about": "These are r²SCAN's as relaxed, and those by extent count from form A. Directions and planes are in the conventional cell, and stand for their equivalents, which together may span more dimensions than one path does. All but the lowest had a lighter search, and so are upper bounds.", "r2SCAN_barriers_by_extent_of_travel_eV": {"in all three dimensions": 1.03}}, "path": {"about": "Structures and energies here are r²SCAN's as relaxed, before the final single points, and energies count from form A. A letter stands for all of a form's copies by symmetry, and a hop may be taken either way. Up to five of the lowest forms are listed, with those on the path. Other atoms than those named may lie well off their sites. A hop's end can differ from its form's energy, since with few k-points the copies do, and since nearly alike structures count as one form.", "forms": {"A": {"r2SCAN_energy_eV": 0.0, "is": "W between the sites. Nearest to the guest are 10 Ge at 2.50 to 2.94 Å."}, "B": {"r2SCAN_energy_eV": 0.74, "is": "W on a site of Ge, with a displaced Ge atom 2.5 Å from it. Nearest to the guest are 5 Ge at 2.48 to 2.55 Å."}, "C": {"r2SCAN_energy_eV": 0.76, "is": "W on a site of Ge, with a displaced Ge atom 2.4 Å from it. Nearest to the guest are 5 Ge at 2.41 to 2.52 Å."}, "D": {"r2SCAN_energy_eV": 0.76, "is": "W on a site of Ge, with a displaced Ge atom 2.3 Å from it. Nearest to the guest are 5 Ge at 2.32 to 2.51 Å."}, "E": {"r2SCAN_energy_eV": 0.8, "is": "W between the sites. Nearest to the guest are 6 Ge at 2.50 to 2.52 Å."}}, "hops": [{"hop": 1, "between": ["A", "A"], "largest_moves": "W by 2.4 Å", "r2SCAN_energies_along_it_eV": [0.12, 0.02, 0.04, 0.21, 0.63, 0.99, 1.03, 1.0, 0.34, 0.04, 0.01, 0.02], "is_the_highest": true, "its_moments_or_occupations_change_on_the_way": true}], "a_sequence_of_hops_that_repeats": [1], "at_the_highest_saddle": "Nearest to the guest are 6 Ge at 2.45 to 2.63 Å."}, "other_spins_with_energies_over_this_lowest_form": [{"unpaired_electrons": 3, "lowest_form_eV": {"r2SCAN_in_the_smaller_cell": 0.28}, "top_of_its_path_eV": {"r2SCAN_in_the_smaller_cell": 0.66}}], "r2SCAN_as_relaxed_by_sites_in_the_supercell_eV": {"64": 0.97, "216": 1.03, "64, for the larger cell's form and saddle": 0.97}, "structures": {"about": "The cells are the host's r²SCAN ones. The atoms are those within 4.5 Å of the guest, in Å from it, as r²SCAN relaxed them. The saddle needn't lie beside the lowest form.", "space_group": "Fd-3m (227)", "conventional_cell_ang": [[5.675, 0.0, 0.0], [0.0, 5.675, 0.0], [0.0, 0.0, 5.675]], "supercell_ang": [[0.0, -17.025, 0.0], [-17.025, 0.0, 0.0], [0.0, 0.0, -17.025]], "lowest_form": ["W 0.00 0.00 0.00", "Ge -1.48 1.47 -1.38", "Ge -1.48 -1.40 1.49", "Ge 1.39 1.48 1.50", "Ge 1.55 -1.56 -1.56", "Ge 2.82 -0.06 -0.07", "Ge 0.06 -0.06 -2.83", "Ge 0.06 -2.83 -0.07", "Ge 0.00 2.93 0.01", "Ge -2.94 0.00 0.01", "Ge -0.02 0.01 2.94"], "highest_saddle": ["W 0.00 0.00 0.00", "Ge -0.45 -2.24 -0.88", "Ge -2.25 -0.45 0.87", "Ge 0.75 2.36 0.78", "Ge 2.36 0.76 -0.78", "Ge -0.63 0.95 2.37", "Ge 0.94 -0.62 -2.37", "Ge 2.22 -1.99 2.09", "Ge -2.00 2.23 -2.10", "Ge 0.90 -3.53 0.69", "Ge -3.53 0.90 -0.70", "Ge 0.84 -0.59 3.59", "Ge -0.60 0.84 -3.60", "Ge 3.73 -0.63 0.71", "Ge -0.63 3.73 -0.71"]}, "notes_on_the_results": {"doubts": ["The search reached its limit of time before it had tried every likely hop, so a lower path is likelier than usual.", "If the spin changes on the way, to 3 unpaired electrons, the barrier in r²SCAN in the smaller cell could be as low as 0.66 eV. The crossing between the spins wasn't calculated."]}, "warnings_in_any_run_including_those_set_aside": {"cutoff_below_recommended": "The cutoff of 420 eV is below the recommended 500 eV.", "changed_spin": "The magnetic moment of an atom or the cell changed by 0.1 Bohr magnetons between two SCF runs.", "changed_orbitals": "An atom's p, d or f electrons moved to other orbitals or atoms between two SCF runs.", "lost_moment": "An atom or the cell lost its initial magnetic moment.", "neb_electronic_states": "The barrier may be based on energies from two different electronic states.", "band_order_not_read": "Two electronic states cross at the path's highest point.", "neb_end_point": "The last end point is at least 0.073 eV higher than another geometry on the same side of the energy maximum, so the barrier from this end point is underestimated.", "barrier_in_doubt": "Irregular forces or failed SCFs left it unclear whether the highest-energy image is a first-order saddle point.", "gap_may_close": "At the first end point and the last end point: The band gap may be spurious or overestimated because this calculation uses exact exchange with too few k-points."}, "run_times": ["a first look at one charge, with several r²SCAN relaxations side by side, in our DFT code (65 atoms): 2,424 s on 16 vCPUs (AMD EPYC).", "a stretch of the search, which is many r²SCAN relaxations and elastic bands, in our DFT code, 18 runs (65 to 217 atoms): 3,536 to 18,758 s each on 32 vCPUs (AMD EPYC, Intel Xeon).", "r²SCAN single point, in our DFT code, 7 runs (65 atoms): 61 to 270 s each on 16 vCPUs (AMD EPYC).", "r²SCAN single point, at the higher cutoff and on the finer mesh, in our DFT code, 4 runs (217 atoms): 586 to 709 s each on 32 vCPUs (AMD EPYC).", "relaxations in r²SCAN and then in HSE06, in our DFT code, 2 runs (65 atoms): 692 to 1,116 s each on 16 vCPUs (AMD EPYC).", "elastic bands in r²SCAN and then in HSE06, with their ends' relaxations, in our DFT code, 4 runs (65 atoms): 2,524 to 8,191 s each on 32 vCPUs (AMD EPYC, Intel Xeon).", "HSE06 single point, in our DFT code, 2 runs (65 atoms): 391 to 849 s each on 16 vCPUs (AMD EPYC).", "HSE06 single point, in our DFT code (65 atoms): 670 s on 32 vCPUs (AMD EPYC).", "relaxations in r²SCAN and then in HSE06, in our DFT code (65 atoms): 771 s on 32 vCPUs (AMD EPYC)."]}